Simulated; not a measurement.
{"material": "amorphous Hf₆₇Ba₁₈La₁₅ oxide", "family": "optical oxide films and glasses", "design": {"base": "Hf", "second": "La", "second_percent": 15, "third": "Ba", "third_percent": 18, "fourth": null, "fourth_percent": 0}, "nominal_atomic_percent": {"Ba": 6.56, "Hf": 24.41, "La": 5.46, "O": 63.57}, "method": "One cell of this glass, which learned potentials quenched from the melt and DFT then relaxed. One cell's values scatter about the glass's. Springs kept the hot anions from pairing. So fast a quench leaves more disorder than a real glass has, and the composition may really crystallise or unmix. VASP then calculated the cells in r²SCAN+rVV10 at one k-point, without spin. A cell counts as relaxed if no force is over 0.15 eV/Å. A learned potential proposes how the ions follow a strain or a field, and directions in which it slides are pinned. That can leave one cell's modulus a fifth too high. The moduli are Voigt's averages, an upper bound. Neighbours are counted within 1.32 times the cation's usual distance to its three nearest anions, and their means are over the cations. The mean bond length averages each kind of bond's median. The formation energy is from the elements' crystals and molecules, whose runs had their own cutoff and k-meshes, with no correction. The electrons' responses are plain r²SCAN's. The spectrum is of independent electrons on a finer mesh, with the empty bands raised by HSE06's shift. Tauc's line is fitted where α is 30,000 to 200,000 per cm, and no gap is given where it ends well below the cells' lowest transitions. The index is at 633 nm, from ε∞ in a finite field, with that spectrum's dispersion.", "check_against_measurements": {"summary": "Against measurements on dense films and bulk glasses of oxides and oxynitrides, this method's mean error, and its root-mean-square error in a change, were: density 1% low and 5% (45 cases); Young's modulus 18% low and 21% (29 cases); index 1% high and 3% (34 cases); dielectric constant κ 3% low and 37% (76 cases); Tauc gap 13% low and 23% (31 cases, and 1 with no value). Over amorphous materials of all sorts, they were 1% high and 2% for 50 bond lengths, and 1% high and 13% for 53 coordination numbers. No formation energy or thermal conductivity was compared.", "properties": {"density": {"bar": "met", "least_change_taken_as_resolved": "12%"}, "Young's modulus": {"bar": "missed, with an error in a change of 21% (23% among films), against a bar of 11% and 64% for predicting no change", "least_change_taken_as_resolved": "26%"}, "refractive index": {"bar": "missed, with an error in a change of 4.1% among films, against a bar of 3.5% and 19% for predicting no change", "least_change_taken_as_resolved": "7%"}, "dielectric constant κ": {"bar": "missed, with an error in a change of 37% (45% among films), against a bar of 15% and 90% for predicting no change", "least_change_taken_as_resolved": "57%"}, "Tauc gap": {"bar": "missed, with an error in a change of 23%, against a bar of 9% and 39% for predicting no change", "least_change_taken_as_resolved": "26%"}, "mean bond length": {"bar": "missed, with an error in a change of 2.7% among films, against a bar of 2% and 22% for predicting no change", "least_change_taken_as_resolved": "4%"}, "mean coordination number": {"bar": "missed, with an error in a change of 13% (15% among films), against a bar of 10% and 69% for predicting no change", "least_change_taken_as_resolved": "17%"}}}, "atoms_in_the_cell": {"Ba": 6, "Hf": 24, "La": 6, "O": 63}, "density_g_per_cm3": 7.977, "youngs_modulus_gpa": 99.549, "mean_coordination": 6.583, "mean_bond_length_angstrom": 2.318, "formation_energy_ev_per_atom": -3.684, "static_dielectric_constant": 19.436, "refractive_index": 2.014, "tauc_gap_ev": 5.473, "bulk_modulus_gpa": 111.101, "shear_modulus_gpa": 36.852, "electronic_dielectric_constant": 3.944, "hse06_gap_between_levels_at_gamma_ev": 5.296, "failures": [], "structure_from_the_learned_potential": {"cubic_cell_side_angstrom": 11.346, "positions_angstrom": {"Ba": [[5.613, 8.125, 1.96], [9.234, 10.436, 1.219], [2.499, 5.516, 7.859], [1.45, 4.988, 3.665], [7.945, 9.411, 8.351], [4.754, 11.067, 6.907]], "Hf": [[8.037, 1.39, 6.278], [4.856, 3.215, 8.633], [6.753, 1.127, 2.732], [10.621, 4.054, 7.103], [7.647, 9.478, 4.724], [2.087, 2.889, 11.01], [11.208, 7.955, 10.067], [2.091, 1.831, 6.239], [1.558, 8.887, 2.106], [1.786, 9.282, 7.437], [10.254, 2.129, 4.064], [10.098, 7.169, 2.121], [10.657, 2.2, 1.074], [10.696, 7.106, 7.009], [8.374, 6.426, 4.732], [9.994, 4.853, 10.363], [4.985, 7.374, 6.141], [2.1, 10.352, 10.604], [7.543, 4.953, 7.75], [4.697, 3.839, 1.372], [8.371, 4.056, 2.092], [2.333, 6.524, 0.33], [4.821, 8.694, 9.73], [5.937, 5.808, 10.429]], "La": [[2.702, 0.928, 2.775], [7.821, 1.988, 10.009], [5.395, 3.928, 5.0], [5.102, 0.418, 11.167], [11.118, 0.918, 8.879], [11.345, 10.358, 4.626]], "O": [[10.062, 0.896, 10.971], [7.518, 10.623, 3.144], [6.837, 3.13, 7.241], [5.921, 8.512, 4.773], [7.198, 0.718, 0.631], [0.44, 5.455, 6.186], [9.41, 2.947, 5.812], [8.985, 3.338, 0.192], [2.038, 9.96, 3.678], [5.509, 1.422, 8.968], [3.106, 3.618, 9.456], [6.704, 1.8, 4.725], [0.842, 2.412, 4.777], [1.243, 2.388, 1.457], [1.641, 10.695, 1.168], [3.176, 9.812, 8.858], [5.562, 8.081, 7.905], [0.049, 3.333, 10.687], [8.715, 2.009, 2.598], [3.84, 6.735, 10.256], [1.531, 8.445, 11.223], [10.407, 3.676, 2.674], [10.831, 5.469, 8.555], [0.741, 6.847, 1.97], [9.205, 3.603, 8.66], [7.195, 10.793, 6.189], [8.874, 8.246, 5.835], [3.959, 3.688, 3.212], [9.231, 5.662, 1.031], [6.292, 7.765, 10.762], [4.956, 0.42, 2.313], [3.134, 7.564, 1.871], [0.41, 6.104, 10.778], [3.746, 2.184, 0.635], [9.98, 8.221, 0.249], [6.682, 5.984, 6.09], [5.548, 5.181, 8.417], [3.308, 0.944, 5.017], [0.456, 9.967, 9.353], [3.738, 2.934, 6.869], [7.502, 4.948, 3.684], [10.93, 9.028, 2.781], [3.963, 9.724, 11.331], [5.982, 10.265, 9.567], [0.687, 2.725, 7.602], [8.761, 0.801, 8.112], [3.306, 8.559, 6.417], [7.885, 5.551, 9.689], [1.886, 0.988, 10.158], [2.762, 4.636, 0.754], [3.966, 5.779, 5.578], [1.089, 7.589, 8.281], [5.743, 3.661, 10.57], [10.987, 0.786, 2.738], [1.409, 11.341, 6.916], [8.228, 7.885, 3.228], [6.483, 3.104, 2.006], [5.57, 5.635, 1.056], [0.269, 8.698, 6.147], [10.143, 6.172, 3.91], [9.825, 7.892, 8.617], [9.149, 5.646, 6.59], [9.467, 0.471, 5.107]]}}, "structure_relaxed_by_dft": {"cubic_cell_side_angstrom": 11.309, "positions_angstrom": {"Ba": [[5.592, 8.181, 1.945], [9.202, 10.393, 1.217], [2.495, 5.511, 7.825], [1.473, 4.985, 3.655], [7.934, 9.416, 8.346], [4.742, 11.018, 6.834]], "Hf": [[8.013, 1.381, 6.257], [4.838, 3.21, 8.604], [6.714, 1.105, 2.731], [10.582, 4.052, 7.079], [7.642, 9.433, 4.715], [2.071, 2.884, 10.972], [11.167, 7.934, 10.022], [2.084, 1.84, 6.22], [1.578, 8.873, 2.104], [1.769, 9.258, 7.412], [10.214, 2.136, 4.041], [10.07, 7.143, 2.116], [10.612, 2.195, 1.057], [10.649, 7.091, 6.974], [8.343, 6.39, 4.715], [9.949, 4.839, 10.328], [4.972, 7.341, 6.104], [2.09, 10.312, 10.562], [7.519, 4.936, 7.731], [4.678, 3.834, 1.35], [8.32, 4.045, 2.081], [2.308, 6.508, 0.335], [4.812, 8.663, 9.691], [5.929, 5.802, 10.415]], "La": [[2.695, 0.977, 2.777], [7.791, 1.963, 9.968], [5.369, 3.884, 4.958], [5.06, 0.408, 11.14], [11.088, 0.941, 8.853], [0.013, 10.351, 4.607]], "O": [[10.003, 0.881, 10.924], [7.52, 10.586, 3.143], [6.821, 3.1, 7.252], [5.908, 8.48, 4.745], [7.163, 0.709, 0.649], [0.443, 5.445, 6.161], [9.374, 2.947, 5.78], [8.933, 3.317, 0.194], [2.053, 9.937, 3.678], [5.451, 1.4, 8.936], [3.085, 3.626, 9.422], [6.642, 1.758, 4.74], [0.855, 2.372, 4.728], [1.229, 2.429, 1.465], [1.665, 10.684, 1.167], [3.177, 9.782, 8.827], [5.553, 8.081, 7.858], [0.037, 3.299, 10.624], [8.651, 2.02, 2.63], [3.849, 6.727, 10.226], [1.517, 8.425, 11.193], [10.359, 3.662, 2.644], [10.796, 5.459, 8.528], [0.754, 6.814, 1.947], [9.187, 3.582, 8.627], [7.192, 10.744, 6.178], [8.87, 8.206, 5.819], [3.909, 3.633, 3.189], [9.205, 5.636, 1.019], [6.308, 7.744, 10.719], [4.927, 0.366, 2.322], [3.14, 7.528, 1.877], [0.413, 6.078, 10.738], [3.721, 2.166, 0.637], [9.933, 8.187, 0.247], [6.661, 5.97, 6.081], [5.538, 5.178, 8.401], [3.327, 0.958, 5.02], [0.446, 9.934, 9.314], [3.725, 2.948, 6.85], [7.457, 4.914, 3.69], [10.918, 8.996, 2.764], [3.948, 9.665, 11.302], [5.99, 10.23, 9.584], [0.696, 2.729, 7.567], [8.747, 0.789, 8.086], [3.284, 8.503, 6.404], [7.878, 5.525, 9.668], [1.89, 0.985, 10.118], [2.769, 4.624, 0.728], [3.948, 5.743, 5.541], [1.076, 7.566, 8.257], [5.705, 3.646, 10.557], [10.919, 0.786, 2.692], [1.4, 0.0, 6.88], [8.225, 7.854, 3.21], [6.428, 3.079, 2.038], [5.595, 5.626, 1.083], [0.256, 8.695, 6.132], [10.109, 6.114, 3.89], [9.766, 7.843, 8.592], [9.116, 5.618, 6.559], [9.457, 0.474, 5.1]]}}, "run_times": ["melt and quench on the learned potential PET-MAD-S 1.6 (with VASP's single points, to correct its pressure), 6 runs (99 to 104 atoms): 7,677 to 9,636 s each on 4 vCPUs (AMD EPYC).", "r²SCAN+rVV10 relaxation in VASP, 6 runs (99 to 104 atoms): 394 to 2,908 s each on 16 vCPUs (AMD EPYC, Intel Xeon).", "r²SCAN response to a field in VASP, 4 runs (99 to 104 atoms): 2,392 to 5,362 s each on 16 vCPUs (AMD EPYC).", "r²SCAN+rVV10 force constants in VASP, 4 runs (99 to 104 atoms): 999 to 1,308 s each on 16 vCPUs (AMD EPYC).", "r²SCAN+rVV10 elastic constants in VASP, 6 runs (99 to 104 atoms): 1,529 to 5,395 s each on 16 vCPUs (AMD EPYC).", "HSE06 levels in VASP, 4 runs (99 to 104 atoms): 325 to 736 s each on 16 vCPUs (AMD EPYC, Intel Xeon).", "r²SCAN optical spectrum in VASP, 4 runs (99 to 104 atoms): 1,117 to 2,286 s each on 16 vCPUs (AMD EPYC)."]}